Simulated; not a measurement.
{"formula": "MnPd3Al", "space_group": "Cmcm", "property": "relaxed structure and formation energy", "method": {"name": "r²SCAN", "program": "dft", "known_error": "On magnetic metals in our tests, it missed measured formation enthalpies by 0.08 eV per atom and volumes by 2% on average. Its competing phases and elements may have used any of our builds. Put on one zero, their energies agreed within 0.13 meV per atom in nine of ten, but about one magnetic run in fifty ended in another state."}, "notes": ["DFT took every step of the relaxation. No distortion of lower symmetry was looked for, except any that an order of spins or orbitals brings, so the crystal may be unstable against one.", "The hull is built from a list of measured and predicted phases of these elements, in the same method. Most of those were relaxed by a learned potential and then loosely by DFT, which in a few left the potential's cell as it was.", "In our tests the cohesive energies of 22 transition metals missed by 0.4 eV per atom on average, and a compound carries its elements' errors in proportion.", "The states at the Fermi level are averaged over about 0.1 eV.", "A label such as Pd1 counts that element's sites, in the structure's order.", "The formation energy is relative to antiferromagnetic δ-Mn (lower in r²SCAN than its usual form), fcc Pd (ferromagnetic in r²SCAN, unlike the real metal; the moments lower that metal by about 10 meV per Pd atom) and fcc Al.", "Our list of phases has no other structure of this formula, so none was compared.", "r²SCAN can give a metal moments that are too large, or that the real one lacks, and can choose the wrong order."], "caution": "Some of these results are doubtful; see the notes after them.", "values": {"formation_energy_eV_per_atom": -0.654, "energy_above_hull_meV_per_atom": 60, "cohesive_energy_eV_per_atom": 4.48, "band_gap_eV": 0.0, "states_at_fermi_level_per_eV_per_atom": 0.4, "unenhanced_sommerfeld_coefficient_mJ_per_K2_per_mol_of_atoms": 0.93, "density_g_per_cm3": 9.13, "volume_Å3_per_atom": 14.59, "magnetic_order": "antiferromagnetic", "kind_of_order_is_decided_in_this_method": true, "net_moment_μB_per_formula_unit": 0.0, "dimensions_of_bonding": 3, "is_polar": false, "nearest_neighbours_Å": {"Pd–Al": 2.56, "Mn–Pd": 2.59}, "neighbours": {"Mn": "8 Pd (4 at 2.59 and 4 at 2.67 Å) and 4 Al at 3.03 Å", "Pd1": "2 Al at 2.56 Å, 2 Mn at 2.59 Å and 9 Pd (4 at 2.85, 4 at 3.03 and 1 at 3.04 Å)", "Pd2": "4 Mn at 2.67 Å, 4 Al (2 at 2.68 and 2 at 2.69 Å) and 6 Pd (4 at 3.03, 1 at 3.04 and 1 at 3.05 Å)", "Pd3": "2 Al at 2.57 Å, 2 Mn at 2.59 Å and 9 Pd at 2.83 to 3.05 Å", "Al": "8 Pd at 2.56 to 2.69 Å and 4 Mn at 3.03 Å"}, "lowest_mixture_of_other_formulas": [{"formula": "Pd2Al", "space_group": "Pnma", "share_of_atoms": 0.6, "formation_energy_eV_per_atom": -0.828, "structure_is_from": "the Materials Project"}, {"formula": "MnPd", "space_group": "P4/mmm", "share_of_atoms": 0.4, "formation_energy_eV_per_atom": -0.544, "structure_is_from": "the Materials Project"}], "energy_above_that_mixture_meV_per_atom": 60}, "structure": {"cell": {"a": 4.288, "b": 15.927, "c": 4.274}, "sites": [["Mn", "4c", 0, 0.15, 0.25], ["Pd", "4c", 0, 0.5591, 0.25], ["Pd", "4c", 0, 0.7498, 0.25], ["Pd", "4c", 0, 0.9415, 0.25], ["Al", "4c", 0, 0.3522, 0.25]], "relaxed_in": "r²SCAN", "before_relaxation": {"source": "a calculated one from the Alexandria database", "space_group": "Cmcm", "cell": {"a": 4.303, "b": 16.056, "c": 4.295}, "sites": [["Mn", "4c", 0, 0.1504, 0.25], ["Pd", "4c", 0, 0.5593, 0.25], ["Pd", "4c", 0, 0.7492, 0.25], ["Pd", "4c", 0, 0.941, 0.25], ["Al", "4c", 0, 0.3512, 0.25]]}}, "notes_on_the_results": {"notes": ["A non-collinear magnetic order, of which none was calculated, is likely to be lower.", "In its magnetic order, a distortion shifts atoms by up to 0.01 Å, which is averaged out in the structure that is given."]}, "run_times": {"relaxation_and_ground_state": ["The learned potential PET-OMat, first guess at the structure, which DFT may not use (10 atoms): 15 s on 4 vCPUs (Intel Xeon).", "r²SCAN single point, 11 runs (10 atoms, spin-polarised): from 18 s (64 k-points) to 37 s (280 k-points, light settings) on 4 vCPUs (AMD EPYC), summing to 5.0 min.", "r²SCAN single point, 22 runs (spin-polarised): from 11 s (20 atoms, 140 k-points, light settings) to 63 s (40 atoms, 64 k-points, light settings) on 16 vCPUs, summing to 10 min.", "r²SCAN relaxation, 10 runs (spin-polarised): from 12 s (10 atoms, 100 k-points, 4 steps) to 58 s (20 atoms, 160 k-points, 8 steps) on 16 vCPUs (AMD EPYC), summing to 5.9 min.", "r²SCAN single point with band energies (20 atoms, 288 k-points, bands at 234 k-points, spin-polarised): 98 s on 16 vCPUs (AMD EPYC).", "Together these used 5.1 vCPU-hours."]}}